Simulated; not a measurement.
{"formula": "YAsS3", "space_group": "Ama2", "property": "piezoelectric response", "method": {"name": "r²SCAN+rVV10, from the Berry phases and stresses of strained cells, the Born charges and the vibrations at Γ, at 0 K, with the response to a field in r²SCAN", "program": "dft", "known_error": "In our tests of r²SCAN on three crystals like wurtzite, d₃₃ was 2 to 20% from the measured one, and a soft crystal's coefficients, or those whose electrons' and atoms' parts largely cancel, can be much further off."}, "notes": ["The coefficients are the independent ones of one domain, in Voigt's notation, with x along a and y in the plane of a and b. e is for a held strain, and d for a free crystal. Both change sign in the inverted crystal.", "The remaining notes are on the crystal's structure and ground state.", "The gap in r²SCAN+rVV10 is typically 20 to 30% too narrow, by our tests."], "values": {"largest_longitudinal_e_C_per_m2": 0.13, "largest_longitudinal_d_pC_per_N": 3.9, "largest_shear_d_pC_per_N": 10.1, "size_of_hydrostatic_d_pC_per_N": 3.2, "largest_longitudinal_g_mV_m_per_N": 48.1, "largest_thickness_coupling_k2_percent": 1.0, "largest_shear_thickness_coupling_k2_percent": 2.1, "largest_clamped_film_e31f_C_per_m2": 0.35, "largest_harvesting_figure_GPa": 1.6, "e_C_per_m2": {"e15": -0.07, "e24": 0.15, "e31": 0.27, "e32": -0.19, "e33": -0.13}, "d_pC_per_N": {"d15": -8.0, "d24": 5.2, "d31": 5.4, "d32": -4.7, "d33": -3.9}, "elastic_constants_GPa": {"C11": 76.3, "C12": 18.6, "C13": 13.7, "C22": 41.3, "C23": 25.3, "C33": 20.8, "C44": 28.0, "C55": 8.6, "C66": 12.7}}, "structure": {"cell": {"a": 10.147, "b": 7.558, "c": 7.006}, "sites": [["Y", "4a", 0, 0, 0], ["As", "4b", 0.25, 0.1793, 0.3726], ["S", "4b", 0.25, 0.3858, 0.6089], ["S", "8c", 0.0794, 0.2913, 0.2028]], "relaxed_in": "r²SCAN+rVV10", "starting_structure": "a calculated one from the Alexandria database"}, "ground_state": {"method": "r²SCAN+rVV10", "program": "dft", "energy_above_hull_meV_per_atom": 82, "magnetic_order": "none"}, "notes_on_the_results": {"notes": ["The longitudinal e is largest in size along c, at −0.13 C/m². Of that, +0.09 comes from the electrons with the atoms held, and −0.22 from the atoms' shifts, to which the vibration at 287 cm⁻¹ (73% S, 14% Y and 12% As, by kinetic energy) gives −0.30.", "A plate's most nearly longitudinal thickness vibration has a coupling k² of up to 1.0%, with the plate's normal along c. Along it, the static permittivity with the cell held is 8.8, and the stiffness against stretching is 21 GPa. A shear thickness vibration's k² is up to 2.1%, with the normal along (x, y, z) = (0.48, 0.00, 0.88). Its motion is along (x, y, z) = (−0.59, 0.00, 0.81), with an e of 0.14 C/m² in size and a stiffness at zero field of 11.2 GPa. The static permittivity along that normal is 9.3.", "In a film that its substrate holds in the plane, the transverse coefficient e₃₁,f, which is the charge on its faces for a stretch in the plane, is up to 0.35 C/m² in size, with the film's normal along c. With that normal, e₃₁,f is +0.35 C/m² for a stretch along (x, y, z) = (1.00, 0.00, 0.00), against −0.04 for one across that. Of the +0.35, +0.19 comes from the electrons with the atoms held, and +0.16 from the atoms' shifts, to which the vibration at 287 cm⁻¹ (73% S, 14% Y and 12% As, by kinetic energy) gives +0.28. The harvesting figure e₃₁,f²/ε is up to 1.6 GPa, with the normal along c, where the film's relative permittivity is 8.9.", "In size, the largest longitudinal d is 3.9 pC/N, along c. The largest voltage coefficient g of a plate with electrodes on its faces, which is d over the free crystal's permittivity, both along its normal, is 48.1 mV m/N, along c. The largest shear coefficient of any cut is 10.1 pC/N in size, with the field along c, and the shear in the plane normal to the field. The hydrostatic coefficient, which is the polarisation that an equal pressure on all sides gives, is 3.2 pC/N in size. For a field along the polar axis, in whichever sense gives the larger result, the least of the three principal strain coefficients is −4.7 pC/N."]}, "run_times": {"this_property": ["r²SCAN+rVV10 finite-difference Γ-point phonons with their ground state (10 atoms, 72 k-points): 60 s on 16 vCPUs (AMD EPYC).", "r²SCAN DFPT permittivity and Born charges with their ground state (10 atoms, 72 k-points, further k-points of its own for the field's response): 30 s on 16 vCPUs (AMD EPYC).", "r²SCAN+rVV10 single point with Berry-phase polarisation (10 atoms, 196 k-points): 17 s on 4 vCPUs (AMD EPYC).", "r²SCAN+rVV10 single point with Berry-phase polarisation, 6 runs (10 atoms, 196 k-points): 8 to 12 s each on 16 vCPUs (AMD EPYC), summing to 59 s.", "Together these used 41 vCPU-minutes."]}}